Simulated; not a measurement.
{"formula": "TiFe12", "space_group": "I4/mmm", "property": "orbital make-up of the electronic states", "method": {"name": "r²SCAN, with Löwdin's projections of the states", "program": "our DFT code", "known_error": "In our tests on 61 crystals, our DFT code and VASP agreed within 0.05 eV on a centre and 1 point on a share nine times in ten, but another choice of orbitals often changes a share by 10 to 60% of itself, and typically moves a centre by 0.1 eV, or by 0.3 for an early metal's d and 0.7 for a metal's p."}, "notes": ["Our DFT code projects the states on free atoms' orbitals, made orthogonal by Löwdin's method, and our own script averages over energy, so counts and shares are approximate.", "A shell's centre is the mean energy of the middle 80% of its filled states, over all its element's atoms, and its marks are the means around their 10% and 90% points. Its count includes its share of the bonds, so a formally empty shell has one too.", "Energies are from the Fermi level, and states are counted down to −12 eV, or −17 for Ti 3d. A shell may have gaps between its marks, so its centre is a mean and needn't be a level. Weight in a distant band can pull a mark far out, and the centre too.", "Densities of states are of both spins, and are converged to about 5%, except beside narrow peaks and in dips. Those at the Fermi level are averaged over about 0.1 eV, so beside a steep edge they take in its tail.", "The rest of the states lies in shells that aren't named, such as most elements' outer s, or in no orbital, as between the atoms. Most metals' empty p shells aren't projected on, so their neighbours' counts and shares take in part of that weight.", "The remaining notes are on the crystal's structure and ground state.", "r²SCAN puts the magnetic metals Cr, Fe and Co too low in energy beside many of their compounds, so one that has been made can seem unstable, most of all where that element is among its competing phases.", "r²SCAN can give a metal moments that are too large, or that the real one lacks, and can choose the wrong order."], "structure": {"cell": {"a": 8.321, "c": 4.727}, "sites": [["Ti", "2a", 0, 0, 0], ["Fe", "8f", 0.25, 0.25, 0.25], ["Fe", "8i", 0.3557, 0, 0], ["Fe", "8j", 0.2868, 0.5, 0]], "relaxed_in": "r²SCAN", "starting_structure": "a guess, made by putting other elements into a structure that a learned potential had relaxed, and scaling its cell"}, "values": {"filled_shells": {"Ti 3d": {"electrons_per_atom": 2.8, "centre_eV": -1.89, "lower_mark_eV": -4.0, "upper_mark_eV": -0.7}, "Fe 3d": {"electrons_per_atom": 6.8, "centre_eV": -2.56, "lower_mark_eV": -4.6, "upper_mark_eV": -0.9}}, "states_at_the_fermi_level_per_eV_per_atom": 0.52, "mean_states_per_eV_per_atom_in_ranges_from_the_fermi_level": {"−1.5 to 0 eV": 1.28, "−0.3 to 0 eV": 0.47, "0 to 0.3 eV": 0.63, "0 to 1.5 eV": 0.79}, "shares_at_the_fermi_level_percent": {"Fe 3d": 75, "Ti 3d": 5, "the rest": 20}, "states_at_the_fermi_level_per_eV_per_atom_of_its_element": {"Ti 3d": 0.34, "Fe 3d": 0.42}}, "ground_state": {"method": "r²SCAN", "program": "our DFT code", "energy_above_hull_meV_per_atom": 111, "magnetic_order": "ferrimagnetic"}, "notes_on_the_results": {"notes": ["Within 1.5 eV of the Fermi level the density of states, per eV and atom and averaged over about 0.1 eV, is highest (2.12) at the lower end of that range. Within 1.5 eV of the Fermi level it is lowest (0.46) at −0.15 eV."]}, "run_times": {"this_property": ["Our DFT code, r²SCAN single point with density of states (13 atoms, 9×9×9 k-mesh, 16×16×16 k-mesh for the density of states, spin-polarised): 68 s on 16 vCPUs (AMD EPYC)."]}}